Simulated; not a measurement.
{"formula": "Li2CrVO4", "space_group": "P2/m", "property": "band gap", "method": {"name": "HSE06, without phonons or spin–orbit coupling", "program": "dft", "known_error": "In our tests on 44 magnetic insulators of 3d metals, HSE06 missed the measured gap, mostly an edge of absorption, by 0.7 eV on average, and was usually too wide."}, "notes": ["The least direct gap is taken within one spin.", "HSE06's band edges were sought on its k-mesh, at points where the ground state's bands lie at or near their edges, and where its own levels pointed to a narrower gap. So a place that symmetry doesn't fix is usually taken from those bands, and is only rough.", "Excitations within a partly filled d shell can absorb light far below this gap.", "Coordinates of k are in the reciprocal axes of the conventional cell.", "The remaining notes are on the crystal's structure and ground state.", "r²SCAN+U can choose the wrong magnetic order, or give one to a crystal that really has none."], "caution": "The crystal's structure or ground state is in some doubt; see the notes after the results.", "values": {"band_gap_eV": 2.5, "gap_type": "indirect", "valence_top_at": "zone-boundary point k = (0, 0.5, 0)", "conduction_bottom_at": "Γ", "least_direct_gap_eV": 3.05, "least_direct_gap_at": "near k = (0.26, 0.21, −0.26)", "sizes_of_the_largest_moments_within_atomic_spheres_μB": {"Cr": 2.44, "V": 1.51}}, "structure": {"cell": {"a": 5.038, "b": 2.915, "c": 5.11, "beta": 109.55}, "sites": [["Li", "1a", 0, 0, 0], ["Li", "1e", 0.5, 0.5, 0], ["Cr", "1f", 0, 0.5, 0.5], ["V", "1g", 0.5, 0, 0.5], ["O", "2m", 0.2369, 0, 0.73], ["O", "2n", 0.2569, 0.5, 0.2717]], "relaxed_in": "r²SCAN+U (U = 1 eV on Cr and 1 eV on V)", "starting_structure": "a calculated one from the Materials Project"}, "ground_state": {"method": "r²SCAN+U", "program": "dft", "energy_above_hull_meV_per_atom": 3, "band_gap_eV": 1.06, "magnetic_order": "ferrimagnetic", "kind_of_order_is_decided_in_this_method": false}, "notes_on_the_results": {"notes": ["Both edges belong to the minority spin.", "The remaining notes are on the crystal's structure and ground state.", "The magnetic order is undecided, since the lowest states are too close to rank with confidence.", "The gap depends on the order: in r²SCAN+U and on the same k-points, another state, with opposed spins and no net moment, has a gap that is 0.12 eV wider."]}, "run_times": {"this_property": ["HSE06 single point with band energies (8 atoms, 96 k-points, bands at 4 k-points, spin-polarised): 24 s on 16 vCPUs (Intel Xeon)."]}}